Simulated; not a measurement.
{"formula": "Ba4AuSb2", "space_group": "R-3m", "property": "Mössbauer parameters", "of": {"nucleus": "121Sb"}, "method": {"name": "r²SCAN+rVV10", "program": "dft", "known_error": "In our tests its isomer shifts missed 16 measured ones by 0.5 mm/s on average, and its quadrupole couplings missed 83 measured ones of various elements, three of them Sb's, by 10% in the median."}, "notes": ["The parameters are for atoms at rest. Velocities are for the γ ray of 37.13 keV. The coupling is eQVzz, for the ground level's tabulated quadrupole moment Q of −543 mb (Stone, IAEA, INDC(NDS)-0833, 2021).", "The isomer shift is against InSb, from the density at the nucleus by a straight line that is fitted to the measured shifts of 16 sites. In our tests that line put InSb itself at +0.47 mm/s, and not at zero. How well it ranks similar crystals hasn't been tested.", "Spin–orbit coupling is left out, which can move the gradients at and beside Au and Sb. In our tests it moved some heavy elements' by next to nothing, and Bi's in Bi₂Se₃ by over half."], "structure": {"cell": {"a": 5.803, "c": 28.489}, "sites": [["Ba", "6c", 0, 0, 0.1214], ["Ba", "6c", 0, 0, 0.3712], ["Au", "3a", 0, 0, 0], ["Sb", "6c", 0, 0, 0.2464]], "relaxed_in": "r²SCAN+rVV10", "starting_structure": "a calculated one from the Alexandria database"}, "values": {"sites": {"Sb": {"isomer_shift_mm_per_s": 1.04, "quadrupole_coupling_mm_per_s": -0.05, "Vzz_1e21_V_per_m2": 0.12, "asymmetry": 0, "Vzz_axis": "along c (towards a neighbouring Ba)"}}}, "ground_state": {"method": "r²SCAN+rVV10", "program": "dft", "energy_above_hull_meV_per_atom": 50, "magnetic_order": "none"}, "notes_on_the_results": {"notes": ["By Löwdin's projections, Sb's valence shell holds 1.52 s and 3.93 p electrons, of which the p orbital along the axis of Vzz holds 1.31 electrons, and the two across it 1.31 each on average. These counts move charge from anions to cations, so they compare only between sites with like neighbours, and to about 0.03 electron. In our tests an imbalance of under 0.2 electron followed the gradient poorly. In a few test crystals an s electron was worth about −19 mm/s of shift, and a p electron +1."]}, "run_times": {"this_property": ["r²SCAN+rVV10 single point with electric field gradients, 2 runs (7 atoms): 15 s (1,372 k-points) and 16 s (864 k-points) on 16 vCPUs (AMD EPYC).", "r²SCAN+rVV10 single point (7 atoms, 392 k-points): 32 s on 4 vCPUs (AMD EPYC).", "Together these used 10 vCPU-minutes."]}}